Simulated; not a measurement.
{"formula": "RbNaInI3", "space_group": "P2_1/m", "property": "Bader charges", "method": {"name": "r²SCAN+rVV10, with Bader's analysis of the density", "program": "our DFT code", "known_error": "In our tests on over 100 crystals, our DFT code's and VASP's mean charges of an element differed by 0.01 e in the median, and by about 0.3 e at most, in perchlorates, where our DFT code's match a calculation with all the electrons."}, "notes": ["Sites are numbered by element in the order of the structure's list, and are given only where an element's atoms differ by 0.05 e or more.", "A Bader charge is not an oxidation state: in a salt it's usually smaller, and in an alloy it also counts how the atoms share the space.", "Our own script averages the atoms' charges, and gives any maximum of the density on a bond between two like atoms of a non-metal or metalloid to those atoms.", "The values leave out spin–orbit coupling.", "The remaining notes are on the crystal's structure and ground state.", "The gap of a halide in r²SCAN+rVV10 is typically 25 to 35% too narrow, by our tests."], "caution": "The crystal's structure or ground state is in some doubt; see the notes after the results.", "structure": {"cell": {"a": 9.626, "b": 4.932, "c": 11.602, "beta": 114.39}, "sites": [["Rb", "2e", 0.1861, 0.25, 0.2545], ["Na", "2e", 0.1783, 0.25, 0.6426], ["In", "2e", 0.6116, 0.25, 0.0241], ["I", "2e", 0.1408, 0.25, 0.9108], ["I", "2e", 0.5433, 0.25, 0.7499], ["I", "2e", 0.8192, 0.25, 0.5144]], "relaxed_in": "r²SCAN+rVV10", "starting_structure": "a calculated one from the Alexandria database"}, "values": {"mean_charges_e": {"Rb": 0.83, "Na": 0.86, "In": 0.53, "I": -0.74}, "charges_of_unlike_sites_e": {"I1": -0.7, "I2": -0.68, "I3": -0.84}, "mean_basin_volumes_Å3": {"Rb": 30.0, "Na": 10.8, "In": 31.8, "I": 57.2}}, "ground_state": {"method": "r²SCAN+rVV10", "program": "our DFT code", "energy_above_hull_meV_per_atom": 65, "magnetic_order": "none"}, "notes_on_the_results": {"notes": ["The basins leave out 3% of the cell, where the density is under 0.001 electrons per bohr³.", "The remaining notes are on the crystal's structure and ground state.", "The crystal's relaxation moved far from the starting structure."]}, "run_times": {"this_property": ["Our DFT code, r²SCAN+rVV10 single point with Bader charges (12 atoms, 96 k-points): 21 s on 16 vCPUs (Intel Xeon)."]}}